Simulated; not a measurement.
{"formula": "Cd(SH)2", "space_group": "P-1", "property": "spin–orbit splittings at the band edges", "method": {"name": "r²SCAN with spin–orbit coupling", "program": "dft", "known_error": "In our tests on 11 semiconductors with no atom heavier than tellurium, r²SCAN's split-off energies were typically 5% under the measured ones (in Carrier and Wei, arXiv:cond-mat/0403409), while its gaps are usually too narrow, and its spin splittings have had only one test against measurement (Sakano et al., arXiv:1205.3005)."}, "notes": ["The bands, and so the gap, were made self-consistent with spin–orbit coupling, with no atom moved.", "The crystal has an inversion, which with time reversal keeps every level twofold, so no band's spins are split.", "The remaining notes are on the crystal's structure and ground state.", "The gap in r²SCAN+rVV10 is typically 20 to 30% too narrow, by our tests."], "structure": {"cell": {"a": 4.063, "b": 6.54, "c": 7.158, "alpha": 92.75, "beta": 92.88, "gamma": 104.63}, "sites": [["Cd", "2i", 0.0552, 0.1307, 0.2223], ["H", "2i", 0.1908, 0.703, 0.1426], ["H", "2i", 0.3049, 0.5551, 0.652], ["S", "2i", 0.1214, 0.2642, 0.8874], ["S", "2i", 0.3786, 0.7517, 0.5875]], "relaxed_in": "r²SCAN+rVV10", "starting_structure": "a calculated one from the Alexandria database"}, "values": {"r²SCAN_gap_without_the_coupling_eV": 2.84, "r²SCAN_gap_with_the_coupling_eV": 2.84, "valence_top_at": "Γ", "conduction_bottom_at": "Γ", "valence_spin_splitting_meV": 0, "valence_spin_splitting_coefficient_α_eV_Å": 0, "conduction_spin_splitting_meV": 0, "conduction_spin_splitting_coefficient_α_eV_Å": 0}, "ground_state": {"method": "r²SCAN+rVV10", "program": "dft", "energy_above_hull_meV_per_atom": 28, "magnetic_order": "none"}, "notes_on_the_results": {"notes": ["Without the coupling, neither edge is a threefold level that lies clear of the other bands, so no split-off energy is given."]}, "run_times": {"this_property": ["r²SCAN single point (10 atoms, 48 k-points): 4 s on 4 vCPUs (AMD EPYC).", "r²SCAN single point (10 atoms, 216 k-points): 7 s on 16 vCPUs (Intel Xeon).", "r²SCAN single point with band energies (10 atoms, 48 k-points, bands at 176 k-points): 6 s on 16 vCPUs (Intel Xeon).", "r²SCAN single point with band energies (10 atoms, 48 k-points, bands at 7 k-points): 8 s on 4 vCPUs (Intel Xeon).", "r²SCAN+SOC single point with band energies (10 atoms, 48 k-points, with a search for the band edges over many further k-points): 11 s on 16 vCPUs (Intel Xeon).", "Together these used 7.2 vCPU-minutes."]}}